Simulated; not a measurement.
{"series": "H at one Si vacancy (at Si145, a vacancy of Si) in a stack of Si₀.₇₅Ge₀.₂₅ on Si(001), by the number of passivating atoms", "what_changes": "the number of passivating atoms", "about": "These values are gathered from the members' own records, and the series may have further members that aren't given here. A pair of members is compared in the methods that have both. The methods disagree on it if two put it in opposite orders, each by more than any stated margin, and it's otherwise too close to tell if one is within that margin. Signs are counted likewise. A percentage is null where the mean size is within the margin. Agreement between methods doesn't show that they're right.", "quantities": [{"quantity": "the binding energy against the free atoms or radicals, in eV, with the Fermi level at mid-gap in Si₀.₇₅Ge₀.₂₅", "methods_and_checks": ["Plane-wave PAW DFT, with waves that fade out about a cutoff of 510 eV and end at 561, the one k-point (¼, ¼, ¼) and 0.01 eV of Gaussian smearing. The meta-GGA r²SCAN and the screened hybrid HSE06 each relaxed all the atoms, at a fixed lattice. The learned potential PET-MAD proposed the forms. Each defect is in its lowest held charge, and a group such as OH is whole unless a note says otherwise. A layer's band edges are calculated apart, in the same functional on a k-mesh, and lined up by the potential at its inner atoms. They are the bulk material's, and lack a thin layer's confinement, though a monolayer's are those of the lone sheet. A crystal's have r²SCAN's shift from spin–orbit coupling, which nothing else has, and a glass's lie in the tails of its bands. Against 10 measured activation energies of H₂'s reaction with dangling bonds and of the H's loss, with zero-point terms, HSE06 was 0.35 eV off on average (16% of their size). That missed our marks, but beat predicting no change between like cases. The others' mean misses were: HISS 0.36 eV (17%), r²SCAN 0.39 eV (18%). At the Si and Ge of a channel, its barriers counted from H₂ in the gas were on average 0.33 eV too low (21%), and its energies to free an H atom 0.48 eV too high (18%). Some of the measured barriers count from H₂ dissolved in the oxide, which could move that first error by 0.1 eV (6%) either way. Those are all in Si, SiGe, SiC or SiO₂, and no other material's, passivant's or step's energy was checked. r²SCAN's anharmonic X–H stretches were on average 2.6% from 12 measured ones, some of them on free surfaces. That failed our check, as it did no better between like cases than predicting no change. Against 10 measured levels of dangling bonds at Si and SiC under SiO₂, HSE06 was 0.58 eV off on average (28% of the gap). That failed our check, as it did no better between like cases than predicting no change. On Si its +1/0 levels were on average 0.31 eV too low (28%), and its 0/−1 levels 0.13 eV too high (12%). On SiC those of a C adatom over a second-layer C, which may not be the measured centre, were 2.01 eV too high (62%). Against 46 measured levels of main-group defects in bulk crystals, placed in the middle of such stacks' channels, HSE06 gave a value for 43, and was 0.13 eV off on average (7% of the gap). That missed our marks, but beat predicting no change between like cases. Against 24 measured levels of transition metals placed likewise, HSE06 was 0.18 eV off on average (13% of the gap). That passed our check. Against 7 measured valence offsets of heterojunctions, HSE06 was 0.12 eV off on average (23% of their size). That missed our marks, but beat predicting no change between like cases. HSE06's isotropic hyperfine couplings were a median of 22% from 9 measured ones. That missed our marks, but beat predicting no change between like cases. For Si₀.₇₅Ge₀.₂₅ on Si(001), the HSE06 barrier for holes from Si₀.₇₅Ge₀.₂₅ into Si, as a mean over its interfaces, is 0.04 eV (21%) over the median of 4 laboratories' measurements."], "members": [{"member": "H", "note": "Bare: In r²SCAN charge 0 lies 0.11 eV lower, by its relaxation alone, once the defect has moved to a site nearby, which isn't counted here.", "HSE06": 3.06, "HISS": 3.38, "r²SCAN": 3.08}, {"member": "2 H", "note": "Bare: In r²SCAN charge 0 lies 0.11 eV lower, by its relaxation alone, once the defect has moved to a site nearby, which isn't counted here.", "HSE06": 6.15, "HISS": 6.56, "r²SCAN": 6.16}, {"member": "3 H", "note": "Bare: In r²SCAN charge 0 lies 0.11 eV lower, by its relaxation alone, once the defect has moved to a site nearby, which isn't counted here.", "HSE06": 9.11, "HISS": 9.81, "r²SCAN": 9.17}, {"member": "4 H", "note": "Bare: In r²SCAN charge 0 lies 0.11 eV lower, by its relaxation alone, once the defect has moved to a site nearby, which isn't counted here.", "HSE06": 12.19, "HISS": 12.98, "r²SCAN": 12.24}], "agreement": {"margin": 0.05, "all methods": {"on_each_member's_sign": {"agree": 4, "disagree": 0}, "on_each_pair's_order": {"agree": 6, "disagree": 0}}, "HISS against HSE06": {"on_each_member's_sign": {"agree": 4, "disagree": 0}, "on_each_pair's_order": {"agree": 6, "disagree": 0}, "mean_difference": 0.555, "mean_absolute_difference_as_percent_of_the_mean_size": 7.3, "mean_absolute_difference_in_changes_between_members_as_percent_of_their_mean_size": 5.6}, "r²SCAN against HSE06": {"on_each_member's_sign": {"agree": 4, "disagree": 0}, "on_each_pair's_order": {"agree": 6, "disagree": 0}, "mean_difference": 0.035, "mean_absolute_difference_as_percent_of_the_mean_size": 0.5, "mean_absolute_difference_in_changes_between_members_as_percent_of_their_mean_size": 0.6}}}, {"quantity": "the energy that passivation takes up, in eV, with atoms exchanged with their elements and the Fermi level at mid-gap in Si₀.₇₅Ge₀.₂₅", "methods_and_checks": ["Plane-wave PAW DFT, with waves that fade out about a cutoff of 510 eV and end at 561, the one k-point (¼, ¼, ¼) and 0.01 eV of Gaussian smearing. The meta-GGA r²SCAN and the screened hybrid HSE06 each relaxed all the atoms, at a fixed lattice. The learned potential PET-MAD proposed the forms. Each defect is in its lowest held charge, and a group such as OH is whole unless a note says otherwise. A layer's band edges are calculated apart, in the same functional on a k-mesh, and lined up by the potential at its inner atoms. They are the bulk material's, and lack a thin layer's confinement, though a monolayer's are those of the lone sheet. A crystal's have r²SCAN's shift from spin–orbit coupling, which nothing else has, and a glass's lie in the tails of its bands. Against 10 measured activation energies of H₂'s reaction with dangling bonds and of the H's loss, with zero-point terms, HSE06 was 0.35 eV off on average (16% of their size). That missed our marks, but beat predicting no change between like cases. The others' mean misses were: HISS 0.36 eV (17%), r²SCAN 0.39 eV (18%). At the Si and Ge of a channel, its barriers counted from H₂ in the gas were on average 0.33 eV too low (21%), and its energies to free an H atom 0.48 eV too high (18%). Some of the measured barriers count from H₂ dissolved in the oxide, which could move that first error by 0.1 eV (6%) either way. Those are all in Si, SiGe, SiC or SiO₂, and no other material's, passivant's or step's energy was checked. r²SCAN's anharmonic X–H stretches were on average 2.6% from 12 measured ones, some of them on free surfaces. That failed our check, as it did no better between like cases than predicting no change. Against 10 measured levels of dangling bonds at Si and SiC under SiO₂, HSE06 was 0.58 eV off on average (28% of the gap). That failed our check, as it did no better between like cases than predicting no change. On Si its +1/0 levels were on average 0.31 eV too low (28%), and its 0/−1 levels 0.13 eV too high (12%). On SiC those of a C adatom over a second-layer C, which may not be the measured centre, were 2.01 eV too high (62%). Against 46 measured levels of main-group defects in bulk crystals, placed in the middle of such stacks' channels, HSE06 gave a value for 43, and was 0.13 eV off on average (7% of the gap). That missed our marks, but beat predicting no change between like cases. Against 24 measured levels of transition metals placed likewise, HSE06 was 0.18 eV off on average (13% of the gap). That passed our check. Against 7 measured valence offsets of heterojunctions, HSE06 was 0.12 eV off on average (23% of their size). That missed our marks, but beat predicting no change between like cases. HSE06's isotropic hyperfine couplings were a median of 22% from 9 measured ones. That missed our marks, but beat predicting no change between like cases. For Si₀.₇₅Ge₀.₂₅ on Si(001), the HSE06 barrier for holes from Si₀.₇₅Ge₀.₂₅ into Si, as a mean over its interfaces, is 0.04 eV (21%) over the median of 4 laboratories' measurements."], "members": [{"member": "H", "note": "Bare: In r²SCAN charge 0 lies 0.11 eV lower, by its relaxation alone, once the defect has moved to a site nearby, which isn't counted here.", "HSE06": -0.8, "HISS": -1.12, "r²SCAN": -0.75}, {"member": "2 H", "note": "Bare: In r²SCAN charge 0 lies 0.11 eV lower, by its relaxation alone, once the defect has moved to a site nearby, which isn't counted here.", "HSE06": -1.62, "HISS": -2.03, "r²SCAN": -1.49}, {"member": "3 H", "note": "Bare: In r²SCAN charge 0 lies 0.11 eV lower, by its relaxation alone, once the defect has moved to a site nearby, which isn't counted here.", "HSE06": -2.31, "HISS": -3.03, "r²SCAN": -2.16}, {"member": "4 H", "note": "Bare: In r²SCAN charge 0 lies 0.11 eV lower, by its relaxation alone, once the defect has moved to a site nearby, which isn't counted here.", "HSE06": -3.13, "HISS": -3.93, "r²SCAN": -2.9}], "agreement": {"margin": 0.05, "all methods": {"on_each_member's_sign": {"agree": 4, "disagree": 0}, "on_each_pair's_order": {"agree": 6, "disagree": 0}}, "HISS against HSE06": {"on_each_member's_sign": {"agree": 4, "disagree": 0}, "on_each_pair's_order": {"agree": 6, "disagree": 0}, "mean_difference": -0.562, "mean_absolute_difference_as_percent_of_the_mean_size": 28.6, "mean_absolute_difference_in_changes_between_members_as_percent_of_their_mean_size": 22.8}, "r²SCAN against HSE06": {"on_each_member's_sign": {"agree": 4, "disagree": 0}, "on_each_pair's_order": {"agree": 6, "disagree": 0}, "mean_difference": 0.14, "mean_absolute_difference_as_percent_of_the_mean_size": 7.1, "mean_absolute_difference_in_changes_between_members_as_percent_of_their_mean_size": 7.3}}}, {"quantity": "the level +1/0 with the passivant, in eV over the valence edge of Si₀.₇₅Ge₀.₂₅", "methods_and_checks": ["Plane-wave PAW DFT, with waves that fade out about a cutoff of 510 eV and end at 561, the one k-point (¼, ¼, ¼) and 0.01 eV of Gaussian smearing. The meta-GGA r²SCAN and the screened hybrid HSE06 each relaxed all the atoms, at a fixed lattice. The learned potential PET-MAD proposed the forms. Each defect is in its lowest held charge, and a group such as OH is whole unless a note says otherwise. A layer's band edges are calculated apart, in the same functional on a k-mesh, and lined up by the potential at its inner atoms. They are the bulk material's, and lack a thin layer's confinement, though a monolayer's are those of the lone sheet. A crystal's have r²SCAN's shift from spin–orbit coupling, which nothing else has, and a glass's lie in the tails of its bands. Against 10 measured activation energies of H₂'s reaction with dangling bonds and of the H's loss, with zero-point terms, HSE06 was 0.35 eV off on average (16% of their size). That missed our marks, but beat predicting no change between like cases. The others' mean misses were: HISS 0.36 eV (17%), r²SCAN 0.39 eV (18%). At the Si and Ge of a channel, its barriers counted from H₂ in the gas were on average 0.33 eV too low (21%), and its energies to free an H atom 0.48 eV too high (18%). Some of the measured barriers count from H₂ dissolved in the oxide, which could move that first error by 0.1 eV (6%) either way. Those are all in Si, SiGe, SiC or SiO₂, and no other material's, passivant's or step's energy was checked. r²SCAN's anharmonic X–H stretches were on average 2.6% from 12 measured ones, some of them on free surfaces. That failed our check, as it did no better between like cases than predicting no change. Against 10 measured levels of dangling bonds at Si and SiC under SiO₂, HSE06 was 0.58 eV off on average (28% of the gap). That failed our check, as it did no better between like cases than predicting no change. On Si its +1/0 levels were on average 0.31 eV too low (28%), and its 0/−1 levels 0.13 eV too high (12%). On SiC those of a C adatom over a second-layer C, which may not be the measured centre, were 2.01 eV too high (62%). Against 46 measured levels of main-group defects in bulk crystals, placed in the middle of such stacks' channels, HSE06 gave a value for 43, and was 0.13 eV off on average (7% of the gap). That missed our marks, but beat predicting no change between like cases. Against 24 measured levels of transition metals placed likewise, HSE06 was 0.18 eV off on average (13% of the gap). That passed our check. Against 7 measured valence offsets of heterojunctions, HSE06 was 0.12 eV off on average (23% of their size). That missed our marks, but beat predicting no change between like cases. HSE06's isotropic hyperfine couplings were a median of 22% from 9 measured ones. That missed our marks, but beat predicting no change between like cases. For Si₀.₇₅Ge₀.₂₅ on Si(001), the HSE06 barrier for holes from Si₀.₇₅Ge₀.₂₅ into Si, as a mean over its interfaces, is 0.04 eV (21%) over the median of 4 laboratories' measurements."], "members": [{"member": "H", "note": "Bare: In r²SCAN charge 0 lies 0.11 eV lower, by its relaxation alone, once the defect has moved to a site nearby, which isn't counted here.", "HSE06": -0.09, "HISS": -0.01, "TASK": -0.2, "r²SCAN": -0.17}, {"member": "2 H", "note": "Bare: In r²SCAN charge 0 lies 0.11 eV lower, by its relaxation alone, once the defect has moved to a site nearby, which isn't counted here.", "HSE06": -0.26, "HISS": 0.0, "TASK": -0.38, "r²SCAN": -0.33}, {"member": "3 H", "note": "Bare: In r²SCAN charge 0 lies 0.11 eV lower, by its relaxation alone, once the defect has moved to a site nearby, which isn't counted here.", "HSE06": -0.08, "HISS": -0.02, "TASK": -0.23, "r²SCAN": -0.23}], "agreement": {"margin": 0.05, "HISS against HSE06": {"on_each_member's_sign": {"agree": 0, "disagree": 0, "too_close_to_tell": 3}, "on_each_pair's_order": {"agree": 0, "disagree": 0, "too_close_to_tell": 3}, "mean_difference": 0.133, "mean_absolute_difference_as_percent_of_the_mean_size": 93.0, "mean_absolute_difference_in_changes_between_members_as_percent_of_their_mean_size": 111.1}, "TASK against HSE06": {"on_each_member's_sign": {"agree": 3, "disagree": 0}, "on_each_pair's_order": {"agree": 2, "disagree": 0, "too_close_to_tell": 1}, "mean_difference": -0.127, "mean_absolute_difference_as_percent_of_the_mean_size": 88.4, "mean_absolute_difference_in_changes_between_members_as_percent_of_their_mean_size": 22.2}, "r²SCAN against HSE06": {"on_each_member's_sign": {"agree": 3, "disagree": 0}, "on_each_pair's_order": {"agree": 2, "disagree": 0, "too_close_to_tell": 1}, "mean_difference": -0.1, "mean_absolute_difference_as_percent_of_the_mean_size": 69.8, "mean_absolute_difference_in_changes_between_members_as_percent_of_their_mean_size": 44.4}}}, {"quantity": "the level 0/−1 with the passivant, in eV over the valence edge of Si₀.₇₅Ge₀.₂₅", "methods_and_checks": ["Plane-wave PAW DFT, with waves that fade out about a cutoff of 510 eV and end at 561, the one k-point (¼, ¼, ¼) and 0.01 eV of Gaussian smearing. The meta-GGA r²SCAN and the screened hybrid HSE06 each relaxed all the atoms, at a fixed lattice. The learned potential PET-MAD proposed the forms. Each defect is in its lowest held charge, and a group such as OH is whole unless a note says otherwise. A layer's band edges are calculated apart, in the same functional on a k-mesh, and lined up by the potential at its inner atoms. They are the bulk material's, and lack a thin layer's confinement, though a monolayer's are those of the lone sheet. A crystal's have r²SCAN's shift from spin–orbit coupling, which nothing else has, and a glass's lie in the tails of its bands. Against 10 measured activation energies of H₂'s reaction with dangling bonds and of the H's loss, with zero-point terms, HSE06 was 0.35 eV off on average (16% of their size). That missed our marks, but beat predicting no change between like cases. The others' mean misses were: HISS 0.36 eV (17%), r²SCAN 0.39 eV (18%). At the Si and Ge of a channel, its barriers counted from H₂ in the gas were on average 0.33 eV too low (21%), and its energies to free an H atom 0.48 eV too high (18%). Some of the measured barriers count from H₂ dissolved in the oxide, which could move that first error by 0.1 eV (6%) either way. Those are all in Si, SiGe, SiC or SiO₂, and no other material's, passivant's or step's energy was checked. r²SCAN's anharmonic X–H stretches were on average 2.6% from 12 measured ones, some of them on free surfaces. That failed our check, as it did no better between like cases than predicting no change. Against 10 measured levels of dangling bonds at Si and SiC under SiO₂, HSE06 was 0.58 eV off on average (28% of the gap). That failed our check, as it did no better between like cases than predicting no change. On Si its +1/0 levels were on average 0.31 eV too low (28%), and its 0/−1 levels 0.13 eV too high (12%). On SiC those of a C adatom over a second-layer C, which may not be the measured centre, were 2.01 eV too high (62%). Against 46 measured levels of main-group defects in bulk crystals, placed in the middle of such stacks' channels, HSE06 gave a value for 43, and was 0.13 eV off on average (7% of the gap). That missed our marks, but beat predicting no change between like cases. Against 24 measured levels of transition metals placed likewise, HSE06 was 0.18 eV off on average (13% of the gap). That passed our check. Against 7 measured valence offsets of heterojunctions, HSE06 was 0.12 eV off on average (23% of their size). That missed our marks, but beat predicting no change between like cases. HSE06's isotropic hyperfine couplings were a median of 22% from 9 measured ones. That missed our marks, but beat predicting no change between like cases. For Si₀.₇₅Ge₀.₂₅ on Si(001), the HSE06 barrier for holes from Si₀.₇₅Ge₀.₂₅ into Si, as a mean over its interfaces, is 0.04 eV (21%) over the median of 4 laboratories' measurements."], "members": [{"member": "H", "note": "Bare: In r²SCAN charge 0 lies 0.11 eV lower, by its relaxation alone, once the defect has moved to a site nearby, which isn't counted here.", "HSE06": 0.53, "HISS": 0.86, "TASK": 0.39, "r²SCAN": 0.31}, {"member": "2 H", "note": "Bare: In r²SCAN charge 0 lies 0.11 eV lower, by its relaxation alone, once the defect has moved to a site nearby, which isn't counted here.", "HSE06": 0.63, "HISS": 0.78, "TASK": 0.54, "r²SCAN": 0.39}, {"member": "3 H", "note": "Bare: In r²SCAN charge 0 lies 0.11 eV lower, by its relaxation alone, once the defect has moved to a site nearby, which isn't counted here.", "HSE06": 0.66, "HISS": 0.96, "TASK": 0.63, "r²SCAN": 0.47}], "agreement": {"margin": 0.05, "HISS against HSE06": {"on_each_member's_sign": {"agree": 3, "disagree": 0}, "on_each_pair's_order": {"agree": 1, "disagree": 1, "too_close_to_tell": 1}, "mean_difference": 0.26, "mean_absolute_difference_as_percent_of_the_mean_size": 42.9, "mean_absolute_difference_in_changes_between_members_as_percent_of_their_mean_size": 138.5}, "TASK against HSE06": {"on_each_member's_sign": {"agree": 3, "disagree": 0}, "on_each_pair's_order": {"agree": 2, "disagree": 0, "too_close_to_tell": 1}, "mean_difference": -0.0867, "mean_absolute_difference_as_percent_of_the_mean_size": 14.3, "mean_absolute_difference_in_changes_between_members_as_percent_of_their_mean_size": 84.6}, "r²SCAN against HSE06": {"on_each_member's_sign": {"agree": 3, "disagree": 0}, "on_each_pair's_order": {"agree": 2, "disagree": 0, "too_close_to_tell": 1}, "mean_difference": -0.217, "mean_absolute_difference_as_percent_of_the_mean_size": 35.7, "mean_absolute_difference_in_changes_between_members_as_percent_of_their_mean_size": 38.5}}}, {"quantity": "the level −1/−2 with the passivant, in eV over the valence edge of Si₀.₇₅Ge₀.₂₅", "methods_and_checks": ["Plane-wave PAW DFT, with waves that fade out about a cutoff of 510 eV and end at 561, the one k-point (¼, ¼, ¼) and 0.01 eV of Gaussian smearing. The meta-GGA r²SCAN and the screened hybrid HSE06 each relaxed all the atoms, at a fixed lattice. The learned potential PET-MAD proposed the forms. Each defect is in its lowest held charge, and a group such as OH is whole unless a note says otherwise. A layer's band edges are calculated apart, in the same functional on a k-mesh, and lined up by the potential at its inner atoms. They are the bulk material's, and lack a thin layer's confinement, though a monolayer's are those of the lone sheet. A crystal's have r²SCAN's shift from spin–orbit coupling, which nothing else has, and a glass's lie in the tails of its bands. Against 10 measured activation energies of H₂'s reaction with dangling bonds and of the H's loss, with zero-point terms, HSE06 was 0.35 eV off on average (16% of their size). That missed our marks, but beat predicting no change between like cases. The others' mean misses were: HISS 0.36 eV (17%), r²SCAN 0.39 eV (18%). At the Si and Ge of a channel, its barriers counted from H₂ in the gas were on average 0.33 eV too low (21%), and its energies to free an H atom 0.48 eV too high (18%). Some of the measured barriers count from H₂ dissolved in the oxide, which could move that first error by 0.1 eV (6%) either way. Those are all in Si, SiGe, SiC or SiO₂, and no other material's, passivant's or step's energy was checked. r²SCAN's anharmonic X–H stretches were on average 2.6% from 12 measured ones, some of them on free surfaces. That failed our check, as it did no better between like cases than predicting no change. Against 10 measured levels of dangling bonds at Si and SiC under SiO₂, HSE06 was 0.58 eV off on average (28% of the gap). That failed our check, as it did no better between like cases than predicting no change. On Si its +1/0 levels were on average 0.31 eV too low (28%), and its 0/−1 levels 0.13 eV too high (12%). On SiC those of a C adatom over a second-layer C, which may not be the measured centre, were 2.01 eV too high (62%). Against 46 measured levels of main-group defects in bulk crystals, placed in the middle of such stacks' channels, HSE06 gave a value for 43, and was 0.13 eV off on average (7% of the gap). That missed our marks, but beat predicting no change between like cases. Against 24 measured levels of transition metals placed likewise, HSE06 was 0.18 eV off on average (13% of the gap). That passed our check. Against 7 measured valence offsets of heterojunctions, HSE06 was 0.12 eV off on average (23% of their size). That missed our marks, but beat predicting no change between like cases. HSE06's isotropic hyperfine couplings were a median of 22% from 9 measured ones. That missed our marks, but beat predicting no change between like cases. For Si₀.₇₅Ge₀.₂₅ on Si(001), the HSE06 barrier for holes from Si₀.₇₅Ge₀.₂₅ into Si, as a mean over its interfaces, is 0.04 eV (21%) over the median of 4 laboratories' measurements."], "members": [{"member": "H", "note": "Bare: In r²SCAN charge 0 lies 0.11 eV lower, by its relaxation alone, once the defect has moved to a site nearby, which isn't counted here.", "HSE06": 0.95, "HISS": 1.13, "TASK": 0.94, "r²SCAN": 0.72}, {"member": "2 H", "note": "Bare: In r²SCAN charge 0 lies 0.11 eV lower, by its relaxation alone, once the defect has moved to a site nearby, which isn't counted here.", "HSE06": 1.04, "HISS": 1.32, "TASK": 1.02}]}]}